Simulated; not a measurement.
{"formula": "Rb3In2Bi3", "space_group": "Cmcm", "property": "plasma frequency and Fermi velocity", "method": {"name": "r²SCAN+rVV10", "program": "The DFT code and BoltzTraP2 26.3.1", "known_error": "In our tests on 28 metals, its plasma frequencies missed the measured ones by 13% in the median and were mostly too high, most of all in the magnets Fe and FeSn, at 1.7 and 2.6 times the measured."}, "notes": ["BoltzTraP2 interpolated the bands from 3090 irreducible k-points. The sums over the Fermi surface are at 300 K, without spin–orbit coupling. The plasma frequency is Drude's, unscreened. All electrons are taken to have one mean free path λ, which isn't calculated. Correlations that make electrons heavier are left out."], "caution": "Some of these results are doubtful; see the notes after them.", "structure": {"cell": {"a": 4.997, "b": 14.362, "c": 17.04}, "sites": [["Rb", "4c", 0, 0.1477, 0.25], ["Rb", "8f", 0, 0.4366, 0.1099], ["In", "8f", 0, 0.2602, 0.5952], ["Bi", "4c", 0, 0.8424, 0.25], ["Bi", "8f", 0, 0.1323, 0.0454]], "relaxed_in": "r²SCAN+rVV10", "starting_structure": "a calculated one from the Alexandria database"}, "values": {"plasma_frequency_eV": 0.46, "rms_fermi_velocity_1e5_m_per_s": 2.61, "resistivity_times_mean_free_path_1e-16_ohm_m2": 683, "lowest_plasma_frequency_eV": 0.29, "highest_plasma_frequency_eV": 0.58, "resistivity_times_mean_free_path_along_best_axis_1e-16_ohm_m2": 435, "resistivity_times_mean_free_path_along_worst_axis_1e-16_ohm_m2": null}, "ground_state": {"method": "r²SCAN+rVV10", "program": "dft", "energy_above_hull_meV_per_atom": 14, "magnetic_order": "none"}, "notes_on_the_results": {"notes": ["The plasma frequency is 0.58 eV along b, 0.46 along a and 0.29 along c, with a root mean square of 0.46. On their own k-mesh, these sums have 0.046 states per eV and atom at the Fermi level.", "The resistivity times λ is 435 × 10⁻¹⁶ Ω m² along b, 719 along a and 1400 along c, with a harmonic mean of 683. A product of over 999 isn't given as a value, since it is only rough, and the k-mesh's noise can make it far too low.", "In this method it has few carriers, whose number rests on a slight overlap of the bands, so these figures are only rough.", "The remaining notes are on the crystal's structure and ground state.", "The ground state's bands, in r²SCAN+rVV10, touch or overlap only slightly, and that functional can close a real gap.", "Spin–orbit coupling takes the ground state's density of states at the Fermi level from 0.06 to 0.03 per eV per atom."]}, "run_times": {"this_property": ["r²SCAN+rVV10 single point with band energies, 12 runs (16 atoms, 80 k-points): from 16 s (bands at 190 k-points) to 3.3 min (bands at 1,545 k-points) on 16 vCPUs, summing to 14 min.", "BoltzTraP2, band interpolation and Boltzmann transport, 6 runs (16 atoms): from 2 s (7 bands, 40 irreducible k-points) to 60 s (8 bands, 3,090 irreducible k-points) on 4 vCPUs (AMD EPYC), summing to 78 s.", "Together these used 3.9 vCPU-hours."]}}